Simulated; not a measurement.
{"conductor": "Cu (fcc)", "boundary": "Σ65 (810)[001] symmetric tilt boundary", "disorientation_deg": 14.2, "series": ["The resistance of grain boundaries in Cu (fcc): symmetric tilt about [001]", "The resistance of the Σ65 (810)[001] symmetric tilt boundary in cubic conductors"], "method": "Landauer transmission at zero bias between two semi-infinite perfect crystals, from plane-wave PAW DFT in our DFT code, in r²SCAN, PBEsol and LAK (the meta-GGA of Lebeda, Aschebrock and Kümmel), all on one structure. The junction's potential comes from a slab of 241 atoms, with about 15 Å or more of each crystal, k-points that span 38 Å or more, a Gaussian smearing of 0.1 eV and no search for lower electronic states. The program then solved that slab again with Fermi–Dirac occupations at 300 K, on k-points that it chose for an error of 1% in the resistance (97 inequivalent ones in r²SCAN, where the table of runs counts the first run's). Each crystal's potential comes from a bulk run of its own. The plane waves fade out smoothly around 450 eV in r²SCAN, 360 eV in PBEsol and 570 eV in LAK. The conductance per area, G, is averaged over the electrons' energies at 300 K, with the atoms at rest, and is summed over 744 inequivalent k-points in r²SCAN, which the program refined. With G₁ and G₂ the perfect crystals' ballistic conductances, the specific resistance is 1/G − (1/G₁ + 1/G₂)/2, a formula that takes the arriving electrons' directions to be randomised. 1 fΩ m² is 10⁻¹⁵ Ω m².", "structure_found_by": "The clean boundary is flat, ordered and at 0 K. 5,606 trials on interatomic potentials, ranked by the learned potential PET-MAD, proposed its forms. r²SCAN relaxed the best in a periodic bicrystal, whose boundaries are about 11 Å apart, and this is the lowest that ended soundly, or the simplest that ties with it. It was then set between two perfect crystals at r²SCAN's lattice, which were held at the offset of that bicrystal's grains, and r²SCAN relaxed the 23 Å between them again, in a slab with about 7 Å or more of each.", "tests": "On 15 ordered grain boundaries in 11 conductors, 25 Å of each crystal in the slab changed the resistance by at most 0.5%. Relaxing a region about 10 Å thicker around each of those boundaries changed its resistance by at most 2%. As a second code, SIESTA with TBtrans repeated 200 of our smaller ordered boundaries in PBEsol, on the same structures and by the same formula. Of those, 95 had a guest, and 183 were drawn at random. It gave no result on 2 more. Our DFT code's whole resistance differed from SIESTA's by a median 1.3%, and by at most 20%.", "lab_check": "This method missed its lab check. As a share of what measured polycrystals show for each boundary crossed, which is itself uncertain by up to twofold, the median resistance of clean coincidence boundaries was about 90% in Al, 20% in Cu and 20% in Ni. Against less certain measurements it was about 50% in Au and 80% in Mo. Aluminium's coherent twin resisted 9 times as much as in its one measurement, in each of two programs. Earlier studies by this method missed too, as real boundaries in bulk metals resisted more than the calculated ones.", "doubts": ["Some of these results are doubtful; see the notes after them."], "results": {"r²SCAN": {"specific_resistance_fOhm_m2": 0.0782, "conductance_per_fOhm_m2": 1.029, "perfect_crystal's_ballistic_conductance_per_fOhm_m2": 1.12, "percent_of_channels_reflected": 8.04, "program's_estimate_of_the_k_sum's_error_in_the_conductance_percent": 0.4}, "PBEsol": {"specific_resistance_fOhm_m2": 0.0771, "conductance_per_fOhm_m2": 1.033, "perfect_crystal's_ballistic_conductance_per_fOhm_m2": 1.12, "percent_of_channels_reflected": 7.96, "program's_estimate_of_the_k_sum's_error_in_the_conductance_percent": 0.5}, "LAK": {"specific_resistance_fOhm_m2": 0.081, "conductance_per_fOhm_m2": 1.023, "perfect_crystal's_ballistic_conductance_per_fOhm_m2": 1.12, "percent_of_channels_reflected": 8.28, "program's_estimate_of_the_k_sum's_error_in_the_conductance_percent": 0.4}}, "range_across_methods_as_percent_of_their_mean": 4.9, "resistivity_that_one_such_boundary_across_a_line_every_10_nm_would_add_uOhm_cm": {"r²SCAN": 0.782, "PBEsol": 0.771, "LAK": 0.81}, "the_boundary": {"about": "In r²SCAN, for the clean boundary in the periodic bicrystal. A bond joins atoms within 3.05 Å. An atom is disturbed if its neighbours lie, as a root mean square, over a tenth of the shortest bond from their places in either grain. The grains are distorted even in their middles, so the bicrystal's two boundaries interact. ", "lattice_constants_A": [3.576, 3.576, 3.576], "energy_J_m2": 0.783, "excess_volume_A3_per_A2": 0.14, "repeat's_area_A2": 51.5, "the_boundary's_plane_is": "a mirror", "disturbed_atoms_per_nm2": 29.1, "net_bonds_missing_per_nm2": 7.8, "shortest_distances_A": {"bicrystal": {"Cu–Cu": 2.32}, "bulk": {"Cu–Cu": 2.53}}}, "its_electrons": {"method": "r²SCAN", "percent_reflected_at_0.15_eV_below_the_Fermi_level_at_it_and_0.15_eV_above": [7.7, 8.0, 8.6], "least_and_most_Bader_charge_e": {"between_the_crystals": {"Cu": [-0.08, 0.11]}, "in_the_lower_crystal": {"Cu": 0.0}}}, "structure": {"repeat_in_the_plane_A": [[3.5757, 0.0, 0.0], [-1.7878, 14.4139, 0.0]], "lower_crystal": {"fills_the_heights_below_A": -0.264, "vectors_A": [[-3.5757, 0.0, 0.0], [-1.7878, -14.4139, 0.0], [-1.7878, -1.774, 0.2218]], "atoms_A": [["Cu", 1.788, 8.094, 5.612]]}, "atoms_between_A": [["Cu", 0.0, 10.983, -0.152], ["Cu", 1.788, 9.213, 0.058], ["Cu", 0.0, 7.435, 0.278], ["Cu", 1.788, 5.657, 0.498], ["Cu", 0.0, 3.878, 0.727], ["Cu", 1.788, 2.099, 0.958], ["Cu", 0.0, 0.324, 1.189], ["Cu", 0.0, 12.966, 1.413], ["Cu", 1.788, 11.195, 1.63], ["Cu", 0.0, 9.427, 1.833], ["Cu", 1.788, 7.66, 2.037], ["Cu", 0.0, 5.889, 2.258], ["Cu", 1.788, 4.115, 2.485], ["Cu", 0.0, 2.334, 2.726], ["Cu", 1.788, 0.546, 2.966], ["Cu", 1.788, 13.169, 3.197], ["Cu", 0.0, 11.388, 3.415], ["Cu", 1.788, 9.621, 3.62], ["Cu", 0.0, 7.872, 3.819], ["Cu", 1.788, 6.129, 4.023], ["Cu", 0.0, 4.374, 4.248], ["Cu", 1.788, 2.592, 4.476], ["Cu", 0.0, 0.778, 4.713], ["Cu", 0.0, 13.366, 4.956], ["Cu", 1.788, 11.561, 5.199], ["Cu", 0.0, 9.796, 5.422], ["Cu", 1.788, 8.072, 5.633], ["Cu", 0.0, 6.374, 5.836], ["Cu", 1.788, 4.649, 6.02], ["Cu", 0.0, 2.857, 6.21], ["Cu", 1.788, 1.018, 6.42], ["Cu", 1.788, 13.572, 6.669], ["Cu", 0.0, 11.727, 6.963], ["Cu", 1.788, 9.951, 7.257], ["Cu", 0.0, 8.281, 7.512], ["Cu", 1.788, 6.623, 7.709], ["Cu", 0.0, 4.899, 7.827], ["Cu", 1.788, 3.114, 7.929], ["Cu", 0.0, 1.254, 8.09], ["Cu", 0.0, 13.792, 8.328], ["Cu", 1.788, 11.906, 8.668], ["Cu", 0.0, 10.14, 9.143], ["Cu", 1.788, 8.55, 9.507], ["Cu", 0.0, 6.84, 9.594], ["Cu", 1.788, 5.07, 9.643], ["Cu", 0.0, 3.288, 9.678], ["Cu", 1.788, 1.492, 9.729], ["Cu", 1.788, 13.985, 9.941], ["Cu", 0.0, 12.178, 10.285], ["Cu", 1.788, 10.608, 11.446], ["Cu", 0.0, 14.26, 11.446], ["Cu", 0.0, 1.581, 11.446], ["Cu", 1.788, 3.35, 11.446], ["Cu", 0.0, 5.132, 11.446], ["Cu", 1.788, 6.931, 11.446], ["Cu", 0.0, 8.774, 11.446], ["Cu", 0.0, 12.178, 12.607], ["Cu", 1.788, 13.985, 12.951], ["Cu", 1.788, 1.492, 13.163], ["Cu", 0.0, 3.288, 13.214], ["Cu", 1.788, 5.07, 13.249], ["Cu", 0.0, 6.84, 13.298], ["Cu", 1.788, 8.55, 13.385], ["Cu", 0.0, 10.14, 13.75], ["Cu", 1.788, 11.906, 14.224], ["Cu", 0.0, 13.792, 14.564], ["Cu", 0.0, 1.254, 14.802], ["Cu", 1.788, 3.114, 14.963], ["Cu", 0.0, 4.899, 15.065], ["Cu", 1.788, 6.623, 15.183], ["Cu", 0.0, 8.281, 15.38], ["Cu", 1.788, 9.951, 15.635], ["Cu", 0.0, 11.727, 15.93], ["Cu", 1.788, 13.572, 16.223], ["Cu", 1.788, 1.018, 16.472], ["Cu", 0.0, 2.857, 16.682], ["Cu", 1.788, 4.649, 16.872], ["Cu", 0.0, 6.374, 17.057], ["Cu", 1.788, 8.072, 17.259], ["Cu", 0.0, 9.796, 17.47], ["Cu", 1.788, 11.561, 17.693], ["Cu", 0.0, 13.366, 17.936], ["Cu", 0.0, 0.778, 18.179], ["Cu", 1.788, 2.592, 18.416], ["Cu", 0.0, 4.374, 18.644], ["Cu", 1.788, 6.129, 18.869], ["Cu", 0.0, 7.872, 19.073], ["Cu", 1.788, 9.621, 19.272], ["Cu", 0.0, 11.388, 19.477], ["Cu", 1.788, 13.169, 19.695], ["Cu", 1.788, 0.546, 19.926], ["Cu", 0.0, 2.334, 20.166], ["Cu", 1.788, 4.115, 20.407], ["Cu", 0.0, 5.889, 20.635], ["Cu", 1.788, 7.66, 20.855], ["Cu", 0.0, 9.427, 21.059], ["Cu", 1.788, 11.195, 21.262], ["Cu", 0.0, 12.966, 21.479], ["Cu", 0.0, 0.324, 21.703], ["Cu", 1.788, 2.099, 21.934], ["Cu", 0.0, 3.878, 22.166], ["Cu", 1.788, 5.657, 22.394], ["Cu", 0.0, 7.435, 22.614], ["Cu", 1.788, 9.213, 22.834], ["Cu", 0.0, 10.983, 23.044]], "upper_crystal": {"fills_the_heights_above_A": 23.157, "vectors_A": [[3.5757, 0.0, 0.0], [1.7878, 14.4139, 0.0], [1.7878, 1.774, 0.2218]], "atoms_A": [["Cu", 0.0, 6.32, 17.058]]}}, "notes_on_the_results": {"doubts": ["Few or none of the search's random starts led straight to this form, so a lower one may well exist.", "The bicrystal in which it was searched was distorted even in its grains' middles, so thicker grains may have another form."]}, "run_times": ["r²SCAN relaxation between two leads, in our DFT code (169 atoms): 18 s on one H200.", "r²SCAN transmission in our DFT code (241 atoms): 647 s on one H200.", "PBEsol transmission in our DFT code (241 atoms): 444 s on one H200.", "LAK transmission in our DFT code (241 atoms): 2,283 s on one H200."]}